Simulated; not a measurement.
{"formula": "ZrNb5C5", "space_group": "C2/m", "property": "surface energy and work function", "of": {"face": "(0 0 1)", "terminations": ["Nb, with NbC at 0.99 Å beneath it as cut", "NbC, with NbC at 1.03 Å and ZrC at 2.02 Å beneath it as cut"]}, "method": {"name": "r²SCAN on a slab", "program": "dft", "known_error": "In our r²SCAN tests, work functions were 0.2 eV too low on average and up to 0.7 (37 faces of 16 crystals), and five elements' mean surface energies within 21% of measurement; compounds' are untested."}, "notes": ["The surface stress is rough: in our test on one face of a metal, it went from 0.8 to 1.9 N/m with the mesh and the thickness.", "The cut breaks 39.5 Nb–Nb (3.10 to 3.25 Å), 17.6 Nb–C (2.17 to 2.25 Å) and 4.4 Zr–Nb (3.17 Å) bonds per nm², for the two new faces together.", "The slab's two sides differ, so its energy and stress are their means, and any pair of numbers is in the order of the terminations.", "The slab is bare and stoichiometric. A learned potential (PET-OMat) chose its cut and starting positions, from which r²SCAN relaxed it, with its middle held. A reconstruction may have been missed, and no other thickness was tried."], "values": {"mean_surface_energy_J_per_m2": 2.65, "work_function_eV": [3.01, 3.66], "mean_tensile_surface_stress_averaged_over_directions_N_per_m": 1.0, "outer_atoms_move_out_from_slab_middle_A": [{"Nb": -0.22}, {"Nb": -0.14, "C": 0.01}]}, "structure": {"cell": {"a": 10.04, "b": 4.536, "c": 6.342, "beta": 108.6}, "sites": [["Zr", "2a", 0, 0, 0], ["Nb", "2c", 0, 0, 0.5], ["Nb", "4i", 0.3256, 0, 0.6682], ["Nb", "4i", 0.3288, 0, 0.1599], ["C", "2b", 0, 0.5, 0], ["C", "4i", 0.1682, 0, 0.34], ["C", "4i", 0.1708, 0, 0.8312]], "relaxed_in": "r²SCAN", "starting_structure": "a calculated one from the Alexandria database", "slab": {"atoms": 22, "thickness_A": 12.0, "surface_cell": {"a": 4.54, "b": 5.51, "gamma": 114.3}}}, "ground_state": {"method": "r²SCAN", "program": "dft", "energy_above_hull_meV_per_atom": 49, "magnetic_order": "none"}, "run_times": {"this_property": ["The learned potential PET-OMat, first guess at the structure, which DFT may not use (11 atoms): 10 s on 4 vCPUs (Intel Xeon).", "The learned potential PET-OMat, screening and relaxations of candidate slabs, 3 runs (at most 112 atoms): from 42 s (1 face) to 4.9 min (15 faces) on 16 vCPUs (AMD EPYC), summing to 6.5 min.", "r²SCAN relaxation in a fixed cell, 2 runs (55 atoms, 24 k-points, cell with vacuum, 6 steps): 36 to 56 s each on 16 vCPUs.", "r²SCAN single point, 4 runs: from 76 s (11 atoms, 1,740 k-points) to 12 min (55 atoms, 54 k-points, cell with vacuum) on 4 vCPUs, summing to 21 min.", "r²SCAN relaxation in a fixed cell (22 atoms, 64 k-points, cell with vacuum, 5 steps): 22 s on 16 vCPUs (AMD EPYC).", "r²SCAN single point, 2 runs: 28 s (22 atoms, 144 k-points, cell with vacuum) and 35 s (11 atoms, 1,584 k-points) on 16 vCPUs.", "Together these used 4.0 vCPU-hours.", "These runs were for 3 cuts of its faces together."]}}